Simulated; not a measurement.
{"formula": "La2YPt2AgIn3", "space_group": "Amm2", "property": "Bader charges", "method": {"name": "r²SCAN, with Bader's analysis of the density", "program": "our DFT code", "known_error": "In our tests on over 100 crystals, our DFT code's and VASP's mean charges of an element differed by 0.01 e in the median, and by about 0.3 e at most, in perchlorates, where our DFT code's match a calculation with all the electrons."}, "notes": ["A Bader charge is not an oxidation state: in a salt it's usually smaller, and in an alloy it also counts how the atoms share the space.", "Our own script averages the atoms' charges, and gives any maximum of the density on a bond between two like atoms of a non-metal or metalloid to those atoms.", "Electrons between the atoms, as in an electride, count as an atom's unless the density has a maximum there.", "The values leave out spin–orbit coupling."], "values": {"mean_charges_e": {"La": 1.49, "Y": 1.73, "Pt": -1.71, "Ag": -0.85, "In": -0.15}, "mean_basin_volumes_Å3": {"La": 21.9, "Y": 16.3, "Pt": 29.1, "Ag": 22.9, "In": 24.2}}, "structure": {"cell": {"a": 4.035, "b": 13.571, "c": 7.807}, "sites": [["La", "4d", 0, 0.209, 0], ["Y", "2a", 0, 0, 0.3734], ["Pt", "4e", 0.5, 0.163, 0.2911], ["Ag", "2a", 0, 0, 0.7869], ["In", "2b", 0.5, 0, 0.0515], ["In", "4e", 0.5, 0.1253, 0.6578]], "relaxed_in": "r²SCAN", "starting_structure": "a calculated one from the Open Quantum Materials Database"}, "ground_state": {"method": "r²SCAN", "program": "our DFT code", "energy_above_hull_meV_per_atom": 16, "magnetic_order": "none"}, "run_times": {"this_property": ["Our DFT code, r²SCAN single point with Bader charges (9 atoms, 420 k-points): 55 s on 4 vCPUs (AMD EPYC)."]}}